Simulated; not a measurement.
{"formula": "TlSbTeSe", "space_group": "R3m", "property": "lattice thermal conductivity", "of": {"temperature_K": 600}, "method": {"name": "the phonons' Boltzmann equation with three-phonon, four-phonon and isotope scattering, and wave-like tunnelling between branches, on forces from r²SCAN+rVV10", "program": "The DFT code, phono3py 4.13 and FourPhonon 1.3, with our own scripts for the force constants", "known_error": "In our tests near 300 K, some in PBEsol, crystals that were too anharmonic for this method or had imaginary modes came out at 0.3 to 4 times the measured value."}, "notes": ["Te and Se are ordered here on sites with like surroundings, over which a real sample may mix them at random. The conductivity is the ordered model's. Scattering by disorder is left out, so the disordered alloy's may be several times lower, above all where it mixes unlike masses.", "Wavevectors q are in the reciprocal axes of the conventional cell.", "The vibrations are calculated without spin–orbit coupling, which can shift them with such heavy atoms.", "The remaining notes are on the crystal's structure and ground state.", "Without spin–orbit coupling, a narrow gap in r²SCAN+rVV10 of a compound of Sb, Te, Hg or Tl can be too wide as well as too narrow.", "With spin–orbit coupling a gap in r²SCAN+rVV10 is usually too narrow, so it needn't be nearer the real one than the gap without."], "caution": "Some of these results are doubtful; see the notes after them.", "structure": {"cell": {"a": 4.296, "c": 23.159}, "sites": [["Tl", "3a", 0, 0, 0], ["Sb", "3a", 0, 0, 0.4853], ["Te", "3a", 0, 0, 0.2274], ["Se", "3a", 0, 0, 0.75]], "relaxed_in": "r²SCAN+rVV10", "starting_structure": "a calculated one from the Open Quantum Materials Database"}, "values": {"conductivity_W_per_m_K": null}, "ground_state": {"method": "r²SCAN+rVV10", "program": "dft", "energy_above_hull_meV_per_atom": 5, "magnetic_order": "none"}, "notes_on_the_results": {"notes": ["The conductivity isn't settled, since in displacements as large as thermal motion's at 600 K the cubic forces are 34.3% of the harmonic ones, and we trust force constants of the lattice at rest only up to 30%. The fitted force constants give no imaginary phonon.", "Its phonons' widths are on average 22.8% of their frequencies, counting none as over 100%, where we trust this perturbation theory only up to 8%. The solution itself came to 0.50 W/(m K), as a mean over directions. That and the figures below may be far off, and count as no values. In our tests, crystals that were too anharmonic mostly came out at 0.4 to 0.9 times their measured conductivities, but CuI at 4 times. The force constants were fitted to the forces in 150 randomly displaced supercells, without the long-range forces of Born charges, for which the crystal's gap in r²SCAN+rVV10 is too narrow.", "By direction, the solution came to 0.57 W/(m K) in the plane of a and b, and 0.36 along c.", "The heat capacity is 1.34 MJ/(m³ K). In displacements as large as classical thermal motion's, the cubic forces are 34% of the harmonic ones. The strongest bonds set that figure, which says little of a loosely held atom. Over all the modes, most of which carry little heat, the phonons' widths are on average 22.8% of their frequencies. Four-phonon collisions make 26% of the scattering of those that carry the heat.", "Half of the heat is carried by phonons below 26 cm⁻¹, and nine tenths below 102, in a spectrum that reaches 172. Half is carried by free paths of over 3.2 nm, in modes that hold 2.2% of the heat capacity. Half is carried by phonons that are faster than 1.5 km/s, and half by those that live longer than 2.4 ps. These medians follow whichever modes still carry the heat, so more scattering can raise them.", "By frequency, in steps of 20 cm⁻¹ from zero, the shares of the heat are 33, 38, 6, 7, 7, 3 and 4%, with 3% above 140. By branch, counted from the lowest at each wavevector, the first 6 carry 35, 23, 14, 2, 4 and 4%, and the other 6 together 19%.", "These are the 8 modes with the largest shares of the heat on this mesh of 3,969 wavevectors, each with its number of equivalent wavevectors, its frequency, speed and lifetime, and their joint share: branch 3 at q = (1/21, 0, 0), ×6, 14 cm⁻¹, 3.3 km/s, 9.3 ps, 3.2%; branch 1 at q = (1/21, 0, 0), ×6, 8 cm⁻¹, 2.0 km/s, 18 ps, 2.4%; branch 2 at q = (1/21, 0, 0), ×6, 8 cm⁻¹, 2.1 km/s, 14 ps, 2.0%; branch 1 at q = (0, 1/21, 1/3), ×6, 9 cm⁻¹, 1.8 km/s, 20 ps, 1.9%; branch 2 at q = (1/21, 0, 1/3), ×6, 9 cm⁻¹, 1.4 km/s, 31 ps, 1.8%; branch 2 at q = (1/21, 1/21, 1/3), ×12, 15 cm⁻¹, 2.1 km/s, 7.7 ps, 1.7%; branch 3 at q = (0, 0, 1/3), ×2, 12 cm⁻¹, 2.5 km/s, 19 ps, 1.6%; branch 1 at q = (1/21, 1/21, 1/3), ×12, 13 cm⁻¹, 1.8 km/s, 8.8 ps, 1.3%. The modes nearest Γ also stand for the longer waves that the mesh misses, so their shares, and those of the lowest frequencies, depend on the mesh. The four-phonon rates are sampled at random, so the lifetime and share of a mode that is scattered mostly that way can be far off.", "It would be 21% higher without four-phonon scattering, the same with one isotope of each element, and the same by relaxation times, which treat every collision as resisting the flow. Tunnelling between modes gives 46% of it, or 0.23 W/(m K), which is left out of the shares of the heat above. Our own correction for the longest sound waves, which phono3py's mesh samples poorly, gives 4% of the conductivity. In grains of 100 nm, whose walls scatter every phonon, it is 0.48 W/(m K), or 96% as much. That includes 0.23 W/(m K) of tunnelling, which was calculated again with the walls' scattering added to the modes' widths. Of the heat in those grains, tunnelling aside, half is carried below 28 cm⁻¹ and nine tenths below 106, and the lowest three branches carry 69%. With tunnelling, the conductivity within such a grain is 0.55 W/(m K) along a, 0.55 along b and 0.34 along c. Tunnelling isn't calculated again for the mean values without four-phonon scattering and with one isotope of each element, but is held at 0.23 W/(m K).", "By the fitted force constants, the lowest optical mode at Γ is 46 cm⁻¹, moving the atoms mostly perpendicular to c, with 49% of its kinetic energy on Tl and 45% on Sb; and the lowest mode of the waves that double the cell, at q = (0, 0, 3/2), is 28 cm⁻¹, moving the atoms mostly perpendicular to c, with 50% of its kinetic energy on Sb, 22% on Te, 18% on Tl and 10% on Se. Under 40 cm⁻¹ the fit can be off by tens of cm⁻¹, and can hide a weak instability. A mode can be low because its atoms are heavy, so these shares needn't show which atom is held most loosely.", "At 600 K its phonons are strongly damped. Heat then also shifts their frequencies, which is left out, and can change the value by a third or more.", "A separate calculation of its harmonic spectrum, by frozen waves, found no imaginary mode at its own wavevectors."]}, "run_times": {"this_property": ["Drawing of randomly displaced supercells: 1 s on 4 vCPUs (Intel Xeon).", "r²SCAN+rVV10 single point, 154 runs: from 7 s (16 atoms, 36 k-points) to 76 s (24 atoms, 3×3×3 k-mesh) on 16 vCPUs, summing to 63 min.", "phono3py and FourPhonon, phonon Boltzmann transport with three-phonon scattering and randomly sampled four-phonon processes, after a fit of force constants to given forces (4 atoms, 3,969 three-phonon q-points): 3.6 min on 16 vCPUs (AMD EPYC).", "Together these used 18 vCPU-hours."]}}